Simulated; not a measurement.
{"formula": "CuBeAsO4", "space_group": "I-4", "property": "relaxed structure and formation energy", "method": {"name": "r²SCAN", "program": "dft", "known_error": "On oxides and halides in our tests, it missed measured formation enthalpies by 0.07 eV per atom and volumes by 1% on average. Its competing phases and elements may have used any of our builds. Put on one zero, their energies agreed within 0.13 meV per atom in nine of ten, but about one magnetic run in fifty ended in another state."}, "notes": ["A learned potential took the relaxation's first steps, and DFT finished it. No distortion of lower symmetry was looked for, except any that an order of spins or orbitals brings, so the crystal may be unstable against one.", "The hull is built from a list of measured and predicted phases of these elements, in the same method. Most of those were relaxed by a learned potential and then loosely by DFT, which in a few left the potential's cell as it was.", "In our tests the cohesive energies of 22 transition metals missed by 0.4 eV per atom on average, and a compound carries its elements' errors in proportion.", "The formation energy is relative to fcc Cu, hcp Be, black As (not its usual form) and O₂ molecules.", "Our list of phases has no other structure of this formula, so none was compared.", "r²SCAN binds monovalent Cu in oxides too weakly against divalent Cu and the metal, by about 0.1 eV for each Cu atom in our test against measurement. So it makes Cu₂O unstable against CuO and Cu, though the real one is stable.", "r²SCAN puts Cu's and Ag's filled d levels too high, so such a compound's gap is typically 0.8 to 1.5 eV too narrow, and can close."], "caution": "Some of these results are doubtful; see the notes after them.", "structure": {"cell": {"a": 4.578, "c": 7.444}, "sites": [["Cu", "2a", 0, 0, 0], ["Be", "2c", 0, 0.5, 0.25], ["As", "2b", 0, 0, 0.5], ["O", "8g", 0.1673, 0.2592, 0.3737]], "relaxed_in": "r²SCAN", "before_relaxation": {"source": "a calculated one from the Alexandria database", "space_group": "I-4", "cell": {"a": 4.644, "c": 7.521}, "sites": [["Cu", "2a", 0, 0, 0], ["Be", "2c", 0, 0.5, 0.25], ["As", "2b", 0, 0, 0.5], ["O", "8g", 0.1696, 0.2629, 0.3736]]}}, "values": {"formation_energy_eV_per_atom": -1.583, "energy_above_hull_meV_per_atom": 51, "cohesive_energy_eV_per_atom": 4.71, "band_gap_eV": 0.55, "gap_is_direct": false, "least_direct_gap_eV": 0.82, "density_g_per_cm3": 4.5, "volume_Å3_per_atom": 11.14, "magnetic_order": "none", "dimensions_of_bonding": 3, "is_polar": false, "nearest_neighbours_Å": {"Be–O": 1.63, "As–O": 1.7, "Cu–O": 2.1}, "neighbours": {"Cu": "4 O at 2.10 Å [CuO₄ tetrahedron, angles 102 to 127°]", "Be": "4 O at 1.63 Å [BeO₄ tetrahedron]", "As": "4 O at 1.70 Å [AsO₄ tetrahedron]", "O": "1 Be at 1.63 Å, 1 As at 1.70 Å and 1 Cu at 2.10 Å"}, "shortest_distances_of_other_pairs_Å": {"Cu–Be": 2.95}, "lowest_mixture_of_other_formulas": [{"formula": "Cu3(AsO4)2", "space_group": "P-1", "share_of_atoms": 0.464, "formation_energy_eV_per_atom": -1.077, "structure_is_from": "the Materials Project"}, {"formula": "BeO", "space_group": "P6_3mc", "share_of_atoms": 0.286, "formation_energy_eV_per_atom": -2.978, "structure_is_from": "the Materials Project"}, {"formula": "CuAs2O4", "space_group": "P4_2/mbc", "share_of_atoms": 0.25, "formation_energy_eV_per_atom": -1.13, "structure_is_from": "the Materials Project"}], "energy_above_that_mixture_meV_per_atom": 51}, "notes_on_the_results": {"notes": ["With a gap as narrow as this crystal's, r²SCAN can put the wrong valley lowest, as it does in Ge.", "Through its 4 O, Cu shares corners with 4 Be and 4 As. Through its 4 O, Be shares corners with 4 Cu and 4 As. Through its 4 O, As shares corners with 4 Cu and 4 Be.", "No lower state came from starting with parallel or opposed spins.", "The band gap is indirect, from a point near k = (0.07, 0.68, 0.01) to Γ. The least direct gap lies at Γ. Here k is in the reciprocal axes of the conventional cell."]}, "run_times": {"relaxation_and_ground_state": ["The learned potential PET-MAD, first guess at the structure, which DFT may not use (7 atoms): 9 s on 4 vCPUs (Intel Xeon).", "r²SCAN single point, 4 runs: from 4 s (7 atoms, 144 k-points, light settings) to 16 s (7 atoms, 8×8×8 k-mesh) on 4 vCPUs, summing to 34 s.", "r²SCAN relaxation (7 atoms, 245 k-points, 5 steps): 11 s on 4 vCPUs (Intel Xeon).", "r²SCAN single point with band energies, 2 runs (7 atoms, 300 k-points): 5 s (bands at 18 k-points) and 23 s (bands at 243 k-points) on 4 vCPUs.", "Together these used 5.5 vCPU-minutes."]}}